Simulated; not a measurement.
{"formula": "MgPt3", "space_group": "Cmmm", "property": "optical response and colour of a metal", "method": {"name": "r²SCAN", "program": "dft", "known_error": "In our tests on 21 metals, its reflectance near 633 nm missed the measured one by 4 percentage points in the median, but by 19 to 28 in copper, TiN and AuAl₂, and in an earlier test by 38 in VN."}, "notes": ["The spectrum is that of independent particles, without local fields or spin–orbit coupling. The free electrons' damping isn't calculated, but taken as 0.1 eV. The transitions between bands are smeared by 0.1 eV, and their lifetimes, which would smooth peaks and dips, are left out.", "A reflectance is a flat surface's at normal incidence, and the colour is that of its mirror reflection in daylight. They and ε are means over polarisations. The film is free-standing and has that mean ε, and the sunlight is AM1.5G. The sphere is far smaller than the wavelength, and a value for a range is a mean over photon energy.", "The lowest plasmon is taken as the first energy at which ε₁ rises through zero with an ε₂ under 2, or under 5 if that zero is sharp."], "structure": {"cell": {"a": 5.622, "b": 7.609, "c": 2.853}, "sites": [["Mg", "2a", 0, 0, 0], ["Pt", "2b", 0.5, 0, 0], ["Pt", "4f", 0.25, 0.25, 0.5]], "relaxed_in": "r²SCAN", "starting_structure": "a calculated one from the Alexandria database"}, "values": {"unscreened_plasma_energy_of_free_electrons_eV": 7.1, "least_unscreened_plasma_energy_over_polarisations_eV": 6.57, "polarisation_of_plasmon_and_onset": "along c", "lowest_plasmon_eV": null, "interband_onset_eV": null, "reflectance_percent": {"450 nm": 59, "550 nm": 64, "633 nm": 68, "650 nm": 69}, "permittivity_at_633_nm": {"ε1": -11, "ε2": 14}, "interband_ε2": {"0.5 eV": 81, "0.75 eV": 49, "1 eV": 30, "1.25 eV": 21, "1.5 eV": 17, "2 eV": 14, "3 eV": 9.7, "5 eV": 5.6}, "plasmonic_quality_−ε1/ε2_at_633_nm": 0.77, "colour_CIELAB": {"L*": 84, "a*": 0, "b*": 5, "C*": 5}, "sunlight_absorbed_by_an_opaque_piece_percent": 27, "daylight_through_a_10_nm_film_percent": 28, "width_of_hyperbolic_range_eV": 0.0, "absorption_of_a_small_sphere_in_water_um2_per_um3": {"400 to 700 nm": 20, "700 to 1350 nm": 3.3}, "mean_interband_ε2_from_800_to_2500_nm": 35}, "ground_state": {"method": "r²SCAN", "program": "dft", "energy_above_hull_meV_per_atom": 54, "magnetic_order": "none"}, "notes_on_the_results": {"notes": ["The free electrons' plasma energy is 7.10 eV (6.7 along a, 6.6 along b and 8.0 along c). The plasmon is given for light polarised along c, where the crystal conducts best. That polarisation's ε₁ first rises through zero at 5.72 eV, but with an ε₂ of 4.7 that is too damped to count as a plasmon. With such a loss a zero counts only if its width is under a fifth of its energy, and this one's width is 4.26 eV. That polarisation has no plasmon up to 24 eV.", "For light polarised along c, the ε₂ of the transitions between bands is already over 1 at 0.3 eV, the lowest energy that is looked at, so no onset is given.", "At 633 nm, by axis, ε is −3.7 + 18i along a, −12 + 13i along b and −17 + 12i along c. Depending on the polarisation, it reflects 56% along a, 70% along b and 77% along c, a contrast of 21 points.", "The absorption of a small sphere of it in water has no strong, clear peak between 0.5 and 5 eV, but rises to 74 μm² per μm³ by 5 eV. The sphere's plasmon needs ε₁ near −3.5 and a small ε₂.", "From 5.22 eV to 6.08 eV, ε₁ is negative for one polarisation and positive for another, and that is the widest of several such stretches. But to count as hyperbolic it has to be larger in size than ε₂ in both, and no such range is 0.05 eV wide. Within that stretch it comes nearest at 5.78 eV, where ε is −0.41 + 5.0i along a, 0.47 + 5.5i along b and 0.14 + 4.6i along c.", "The remaining notes are on the crystal's structure and ground state.", "The crystal lies 54 meV per atom above another structure of this formula, one from the Materials Project in space group Pm-3m."]}, "run_times": {"this_property": ["r²SCAN single point with independent-particle optics (4 atoms, 1,024 k-points, 69 bands, k·p interpolation between the k-points): 1.8 min on 4 vCPUs (Intel Xeon)."]}}